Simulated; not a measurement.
{"formula": "KCaInCl4", "space_group": "I4mm", "property": "orbital make-up of the electronic states", "method": {"name": "r²SCAN+rVV10, with Löwdin's projections of the states", "program": "our DFT code", "known_error": "In our tests on 61 crystals, our DFT code and VASP agreed within 0.05 eV on a centre and 1 point on a share nine times in ten, but another choice of orbitals often changes a share by 10 to 60% of itself, and typically moves a centre by 0.1 eV, or by 0.3 for an early metal's d and 0.7 for a metal's p."}, "notes": ["Our DFT code projects the states on free atoms' orbitals, made orthogonal by Löwdin's method, and our own script averages over energy, so counts and shares are approximate.", "A shell's centre is the mean energy of the middle 80% of its filled states, over all its element's atoms, and its marks are the means around their 10% and 90% points. Its count includes its share of the bonds, so a formally empty shell has one too.", "Energies are from the valence-band top, and states are counted down to −17 eV. A shell may have gaps between its marks, so its centre is a mean and needn't be a level. Weight in a distant band can pull a mark far out, and the centre too.", "The shares of the highest filled and the lowest empty state are means over any states that are degenerate with them. Those within 0.3 eV can differ, since a flatter band nearby can outweigh that state.", "The rest of the states lies in shells that aren't named, such as most elements' outer s, or in no orbital, as between the atoms. Most metals' empty p shells aren't projected on, so their neighbours' counts and shares take in part of that weight.", "The empty d shell of Ca is projected on for the shares, and not for the counts.", "The d shell of Ca is wide enough to take in part of the neighbours' states, so its weight in the filled states can be too high.", "These states are calculated without spin–orbit coupling, which would split In 5p.", "The remaining notes are on the crystal's structure and ground state.", "The gap of a halide in r²SCAN+rVV10 is typically 25 to 35% too narrow, by our tests."], "values": {"filled_shells": {"K 3p": {"electrons_per_atom": 6.0, "centre_eV": -12.26, "lower_mark_eV": -12.3, "upper_mark_eV": -12.2}, "In 5s": {"electrons_per_atom": 1.9, "centre_eV": -1.78, "lower_mark_eV": -3.7, "upper_mark_eV": -0.1}, "In 5p": {"electrons_per_atom": 0.7, "centre_eV": null, "lower_mark_eV": null, "upper_mark_eV": -0.9}, "Cl 3p": {"electrons_per_atom": 5.7, "centre_eV": -1.94, "lower_mark_eV": -3.1, "upper_mark_eV": -1.1}}, "shares_within_0.3_eV_of_the_valence_band_top_percent": {"In 5s": 48, "Cl 3p": 46, "In 5p": 3, "Ca 3d": 1, "the rest": 2}, "shares_within_0.3_eV_of_the_conduction_band_bottom_percent": {"In 5p": 84, "Cl 3p": 7, "Ca 3d": 1, "the rest": 8}, "shares_of_the_highest_filled_state_percent": {"In 5s": 49, "Cl 3p": 46, "In 5p": 3, "Ca 3d": 1, "the rest": 1}, "shares_of_the_lowest_empty_state_percent": {"In 5p": 85, "Cl 3p": 6, "Ca 3d": 1, "the rest": 8}}, "structure": {"cell": {"a": 5.256, "c": 15.754}, "sites": [["K", "2a", 0, 0, 0], ["Ca", "2a", 0, 0, 0.3617], ["In", "2a", 0, 0, 0.7127], ["Cl", "2a", 0, 0, 0.1925], ["Cl", "2a", 0, 0, 0.5393], ["Cl", "4b", 0, 0.5, 0.3767]], "relaxed_in": "r²SCAN+rVV10", "starting_structure": "a calculated one from the Alexandria database"}, "ground_state": {"method": "r²SCAN+rVV10", "program": "our DFT code", "energy_above_hull_meV_per_atom": 81, "magnetic_order": "none"}, "notes_on_the_results": {"notes": ["Part of In 5p lies far down, among the s bands, which pull its lower mark down to −14.0 eV, and can pull its centre too, which comes out at −3.72 eV, so neither is given as a value.", "The highest energy at which K 3p holds most of the states is −12.18 eV, and the next band begins 8.35 eV above that."]}, "run_times": {"this_property": ["Our DFT code, r²SCAN+rVV10 single point with density of states, 2 runs (7 atoms, 5×5×5 k-mesh, 11×11×11 k-mesh for the density of states): 24 s each on 16 vCPUs (Intel Xeon).", "Of these, the runs added for the analysis of the shells (methods run: r²SCAN+rVV10) used 6.4 vCPU-minutes.", "Of these, the runs added for the analysis of the band edges (methods run: r²SCAN+rVV10) used 6.4 vCPU-minutes.", "A calculation may also rest on runs that weren't added for it."]}}